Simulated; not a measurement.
{"formula": "YRh2", "space_group": "Fd-3m", "property": "relaxed structure and ground state", "method": {"name": "r²SCAN0", "program": "dft", "in_general": "The crystal is relaxed with density functional theory in a plane-wave PAW code, using r²SCAN0, a hybrid of r²SCAN with a quarter of exact exchange, with spin. DFT starts from a learned potential's guess (PET-MAD or PET-OMat) where that lies near the starting structure, and from the starting structure too where the guess goes far. A few collinear magnetic orders are tried wherever a moment survives, and the relaxation keeps the starting symmetry unless such an order lowers it. All this is at 0 K, for perfectly ordered crystals, without zero-point energy, spin–orbit coupling, a Hubbard U or long-range dispersion forces. Here r²SCAN relaxes each crystal first and searches its magnetic orders. r²SCAN0 then relaxes it again on a coarser k-mesh, and its energy is corrected to the usual mesh by the change that r²SCAN shows between the two. In HSE06, where we tested it, that leaves an error of about 2 meV per atom in an insulator, and up to 20 in a metal. Where both functionals give a crystal no moments and a gap of over 0.15 eV, and r²SCAN shows that the coarser mesh displaces its structure, that is corrected in the same way."}, "notes": ["r²SCAN0 began from r²SCAN's result, and ran on a coarser k-mesh. Its energy is corrected to the usual mesh by the change that r²SCAN shows between the two, which in a metal leaves it uncertain by 5 to 20 meV per atom."], "values": {"volume_Å3_per_atom": 17.2, "density_g_per_cm3": 9.49, "formation_energy_eV_per_atom": -0.904, "band_gap_eV": 0.0, "magnetic_order": "none"}, "structure": {"origin_choice": 2, "cell": {"a": 7.445}, "sites": [["Y", "8a", 0.125, 0.125, 0.125], ["Rh", "16d", 0.5, 0.5, 0.5]], "relaxed_in": "r²SCAN0", "starting_structure": "a measured one from the Crystallography Open Database", "before_relaxation": {"space_group": "Fd-3m", "origin_choice": 2, "cell": {"a": 7.488}, "sites": [["Y", "8a", 0.125, 0.125, 0.125], ["Rh", "16d", 0.5, 0.5, 0.5]]}}, "measured": ["Measured at an unlisted temperature: a = 7.488 Å (Transactions of the American Society for Metals 53, 479, 1961; COD 1537870). The relaxed volume is 1.7% smaller."], "notes_on_the_results": {"notes": ["Relaxed YRh₂: space group Fd-3m, 6 atoms in the primitive cell, 17.20 Å³ per atom, 9.49 g/cm³", "Neighbours: Y has 12 Rh at 3.09 Å and 4 Y at 3.22 Å. Rh has 6 Rh at 2.63 Å and 6 Y at 3.09 Å [icosahedron].", "Formation energy: −0.904 eV per atom, from hcp Y (space group P6_3/mmc, antiferromagnetic in the lowest state that our search found in r²SCAN0, unlike the real metal) and fcc Rh (space group Fm-3m).", "Magnetism: no moments. No lower state with moments came from a search in r²SCAN, or from a start with high spins in r²SCAN0.", "r²SCAN had relaxed the crystal to 17.57 Å³ per atom.", "Band gap (r²SCAN0): none, so it is a metal."]}, "run_times": {"this_calculation": ["r²SCAN single point, 7 runs (6 atoms): from 12 s (5×5×5 k-mesh) to 19 s (5×5×5 k-mesh, spin-polarised) on 4 vCPUs (Intel Xeon), summing to 1.8 min.", "r²SCAN relaxation (6 atoms, 7×7×7 k-mesh, 5 steps): 23 s on 4 vCPUs (Intel Xeon).", "r²SCAN0 single point, 3 runs (6 atoms, 5×5×5 k-mesh): from 12 s to 29 s (spin-polarised) on 16 vCPUs (AMD EPYC), summing to 69 s.", "r²SCAN0 relaxation (6 atoms, 5×5×5 k-mesh, 5 steps): 39 s on 16 vCPUs (AMD EPYC).", "Together these used 37 vCPU-minutes."]}}